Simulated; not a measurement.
{"material": "amorphous In₄₂Ga₃₂Sn₂₆ oxide", "family": "amorphous oxide semiconductors", "design": {"base": "In", "second": "Sn", "second_percent": 26, "third": "Ga", "third_percent": 32, "fourth": null, "fourth_percent": 0}, "nominal_atomic_percent": {"Ga": 12.17, "In": 15.97, "O": 61.98, "Sn": 9.89}, "method": "One cell of this glass, which learned potentials quenched from the melt and DFT then relaxed. One cell's values scatter about the glass's. Springs kept the hot anions from pairing. So fast a quench leaves more disorder than a real glass has, and the composition may really crystallise or unmix. VASP then calculated the cells in r²SCAN+rVV10 at one k-point, without spin. A cell counts as relaxed if no force is over 0.15 eV/Å. A learned potential proposes how the ions follow a strain or a field, and directions in which it slides are pinned. That can leave one cell's modulus a fifth too high. The moduli are Voigt's averages, an upper bound. Neighbours are counted within 1.32 times the cation's usual distance to its three nearest anions, and their means are over the cations. The mean bond length averages each kind of bond's median. The formation energy is from the elements' crystals and molecules, whose runs had their own cutoff and k-meshes, with no correction. The electrons' responses are plain r²SCAN's. The spectrum is of independent electrons on a finer mesh, with the empty bands raised by HSE06's shift. Tauc's line is fitted where α is 30,000 to 200,000 per cm, and no gap is given where it ends well below the cells' lowest transitions. The index is at 633 nm, from ε∞ in a finite field, with that spectrum's dispersion.", "check_against_measurements": {"summary": "Against measurements on dense films and bulk glasses of oxides and oxynitrides, this method's mean error, and its root-mean-square error in a change, were: density 1% low and 5% (45 cases); Young's modulus 18% low and 21% (29 cases); index 1% high and 3% (34 cases); dielectric constant κ 3% low and 37% (76 cases); Tauc gap 13% low and 23% (31 cases, and 1 with no value). Over amorphous materials of all sorts, they were 1% high and 2% for 50 bond lengths, and 1% high and 13% for 53 coordination numbers. No formation energy or thermal conductivity was compared.", "properties": {"density": {"bar": "met", "least_change_taken_as_resolved": "12%"}, "Young's modulus": {"bar": "missed, with an error in a change of 21% (23% among films), against a bar of 11% and 64% for predicting no change", "least_change_taken_as_resolved": "26%"}, "refractive index": {"bar": "missed, with an error in a change of 4.1% among films, against a bar of 3.5% and 19% for predicting no change", "least_change_taken_as_resolved": "7%"}, "dielectric constant κ": {"bar": "missed, with an error in a change of 37% (45% among films), against a bar of 15% and 90% for predicting no change", "least_change_taken_as_resolved": "57%"}, "mean bond length": {"bar": "missed, with an error in a change of 2.7% among films, against a bar of 2% and 22% for predicting no change", "least_change_taken_as_resolved": "4%"}, "mean coordination number": {"bar": "missed, with an error in a change of 13% (15% among films), against a bar of 10% and 69% for predicting no change", "least_change_taken_as_resolved": "17%"}}}, "atoms_in_the_cell": {"Ga": 12, "In": 16, "O": 62, "Sn": 10}, "density_g_per_cm3": 6.462, "youngs_modulus_gpa": 118.147, "mean_coordination": 5.368, "mean_bond_length_angstrom": 2.066, "formation_energy_ev_per_atom": -1.837, "bulk_modulus_gpa": 104.676, "shear_modulus_gpa": 45.029, "failures": [], "structure_from_the_learned_potential": {"cubic_cell_side_angstrom": 10.788, "positions_angstrom": {"Ga": [[4.752, 3.066, 0.903], [4.257, 10.439, 6.52], [4.873, 0.067, 0.738], [2.868, 7.32, 10.482], [10.055, 6.419, 6.08], [6.356, 2.726, 3.927], [1.383, 9.642, 8.671], [4.616, 2.602, 6.616], [9.609, 0.877, 9.303], [2.351, 5.131, 7.773], [3.915, 1.097, 3.698], [4.189, 5.297, 4.763]], "In": [[8.081, 4.209, 9.996], [2.262, 7.821, 5.859], [10.743, 9.277, 0.547], [5.009, 4.766, 9.415], [1.136, 6.501, 2.891], [1.308, 0.459, 6.247], [10.682, 3.407, 7.343], [8.905, 0.975, 5.72], [1.308, 4.362, 0.504], [10.663, 6.312, 9.178], [2.688, 2.189, 9.319], [5.252, 7.27, 7.485], [6.061, 0.655, 8.714], [7.07, 6.414, 4.111], [6.017, 7.912, 10.526], [10.316, 9.193, 3.749]], "O": [[8.587, 5.506, 5.456], [1.625, 0.656, 8.443], [7.591, 0.113, 4.335], [7.189, 8.047, 1.497], [10.435, 0.607, 0.265], [6.501, 7.448, 5.86], [1.845, 8.916, 10.269], [3.964, 10.526, 2.314], [8.851, 4.287, 8.022], [3.57, 4.273, 0.158], [1.169, 9.216, 6.904], [6.045, 10.336, 6.848], [9.814, 1.534, 7.549], [4.209, 7.958, 0.992], [6.329, 2.627, 7.435], [9.92, 5.189, 10.783], [7.958, 10.733, 9.25], [1.751, 6.382, 0.858], [5.278, 9.895, 10.049], [3.654, 3.766, 8.088], [1.915, 6.575, 8.904], [4.97, 6.565, 3.596], [4.148, 1.126, 7.712], [3.665, 3.589, 5.351], [7.69, 2.852, 2.532], [6.18, 3.495, 10.543], [2.461, 5.213, 3.918], [4.889, 2.553, 2.637], [1.18, 3.9, 9.059], [0.31, 4.544, 2.497], [5.252, 1.595, 4.961], [1.576, 2.506, 6.392], [3.112, 0.014, 5.141], [6.087, 4.504, 4.842], [9.649, 7.264, 7.663], [10.62, 0.18, 4.816], [10.342, 9.874, 9.031], [8.265, 8.346, 4.026], [10.075, 2.062, 2.522], [9.478, 7.871, 10.301], [1.003, 10.022, 2.276], [8.035, 2.833, 5.12], [8.374, 5.523, 2.707], [0.667, 5.353, 6.844], [2.177, 1.918, 3.387], [6.149, 5.346, 7.749], [2.45, 8.051, 3.765], [1.78, 2.328, 0.551], [8.733, 2.285, 10.368], [0.246, 7.376, 4.837], [5.689, 9.247, 3.838], [7.279, 6.027, 10.662], [3.828, 8.727, 6.994], [8.71, 9.728, 6.609], [10.552, 3.574, 4.963], [9.101, 10.239, 2.051], [3.467, 6.125, 6.424], [6.677, 0.381, 1.424], [4.37, 1.567, 10.579], [6.882, 8.105, 8.632], [10.301, 7.697, 2.075], [4.464, 6.82, 9.477]], "Sn": [[8.559, 1.345, 1.344], [1.742, 3.477, 4.601], [4.165, 8.375, 2.904], [0.96, 1.166, 1.904], [8.672, 8.895, 8.46], [7.306, 9.676, 2.668], [7.368, 4.22, 6.596], [8.764, 6.691, 1.077], [7.089, 9.292, 5.532], [9.35, 3.827, 3.388]]}}, "structure_relaxed_by_dft": {"cubic_cell_side_angstrom": 10.764, "positions_angstrom": {"Ga": [[4.753, 3.04, 0.908], [4.257, 10.434, 6.497], [4.842, 0.055, 0.726], [2.86, 7.311, 10.445], [10.057, 6.392, 6.07], [6.345, 2.704, 3.934], [1.394, 9.609, 8.644], [4.605, 2.612, 6.616], [9.625, 0.848, 9.278], [2.359, 5.142, 7.736], [3.888, 1.111, 3.695], [4.189, 5.297, 4.732]], "In": [[8.064, 4.186, 9.966], [2.256, 7.807, 5.852], [10.724, 9.238, 0.554], [5.023, 4.765, 9.425], [1.117, 6.502, 2.882], [1.302, 0.467, 6.226], [10.668, 3.402, 7.342], [8.895, 0.984, 5.705], [1.327, 4.332, 0.544], [10.664, 6.293, 9.239], [2.681, 2.177, 9.276], [5.232, 7.253, 7.457], [6.071, 0.684, 8.712], [7.057, 6.41, 4.099], [5.998, 7.891, 10.502], [10.292, 9.18, 3.754]], "O": [[8.584, 5.487, 5.431], [1.584, 0.664, 8.433], [7.578, 0.138, 4.317], [7.155, 8.029, 1.507], [10.456, 0.589, 0.256], [6.489, 7.438, 5.842], [1.858, 8.916, 10.265], [3.923, 10.507, 2.304], [8.844, 4.282, 7.998], [3.586, 4.3, 0.21], [1.156, 9.205, 6.87], [6.049, 10.324, 6.85], [9.794, 1.531, 7.53], [4.19, 7.944, 0.988], [6.327, 2.625, 7.433], [9.857, 5.156, 0.035], [7.952, 10.693, 9.237], [1.692, 6.379, 0.814], [5.274, 9.867, 10.008], [3.649, 3.774, 8.097], [1.901, 6.63, 8.816], [4.965, 6.579, 3.573], [4.129, 1.131, 7.71], [3.658, 3.593, 5.344], [7.669, 2.831, 2.52], [6.183, 3.419, 10.498], [2.454, 5.214, 3.891], [4.878, 2.532, 2.649], [1.151, 3.969, 9.055], [0.298, 4.545, 2.513], [5.232, 1.577, 4.979], [1.6, 2.507, 6.415], [3.093, 0.006, 5.115], [6.072, 4.504, 4.823], [9.666, 7.204, 7.675], [10.596, 0.204, 4.785], [10.327, 9.811, 9.009], [8.247, 8.339, 4.014], [10.057, 2.072, 2.469], [9.431, 7.836, 10.293], [1.004, 9.986, 2.294], [7.996, 2.824, 5.118], [8.339, 5.494, 2.705], [0.749, 5.285, 6.678], [2.157, 1.947, 3.39], [6.139, 5.332, 7.733], [2.441, 8.032, 3.76], [1.797, 2.31, 0.539], [8.737, 2.268, 10.33], [0.243, 7.374, 4.819], [5.662, 9.263, 3.84], [7.201, 5.984, 10.664], [3.813, 8.726, 6.993], [8.71, 9.689, 6.585], [10.502, 3.46, 4.954], [9.071, 10.221, 2.023], [3.492, 6.129, 6.395], [6.644, 0.387, 1.415], [4.339, 1.559, 10.545], [6.874, 8.053, 8.611], [10.253, 7.677, 2.079], [4.443, 6.805, 9.445]], "Sn": [[8.533, 1.338, 1.322], [1.726, 3.501, 4.629], [4.146, 8.379, 2.897], [0.973, 1.152, 1.902], [8.657, 8.849, 8.436], [7.283, 9.666, 2.661], [7.356, 4.219, 6.58], [8.714, 6.661, 1.086], [7.073, 9.286, 5.517], [9.323, 3.802, 3.383]]}}, "run_times": ["melt and quench on the learned potential PET-MAD-S 1.6 (with VASP's single points, to correct its pressure), 6 runs (97 to 100 atoms): 3,683 to 6,497 s each on 16 vCPUs (AMD EPYC, Intel Xeon).", "r²SCAN+rVV10 relaxation in VASP, 6 runs (97 to 100 atoms): 2,454 to 8,697 s each on 16 vCPUs (AMD EPYC, Intel Xeon).", "r²SCAN response to a field in VASP, 4 runs (100 atoms): 1,722 to 4,233 s each on 16 vCPUs (AMD EPYC, Intel Xeon).", "r²SCAN+rVV10 force constants in VASP, 4 runs (100 atoms): 785 to 2,307 s each on 16 vCPUs (AMD EPYC).", "r²SCAN+rVV10 elastic constants in VASP, 6 runs (97 to 100 atoms): 2,230 to 6,031 s each on 16 vCPUs (AMD EPYC, Intel Xeon).", "HSE06 levels in VASP, 4 runs (100 atoms): 262 to 509 s each on 16 vCPUs (AMD EPYC, Intel Xeon).", "r²SCAN optical spectrum in VASP, 4 runs (100 atoms): 1,162 to 1,566 s each on 16 vCPUs (AMD EPYC, Intel Xeon)."]}